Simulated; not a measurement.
{"film": "amorphous In–Ga–Zn oxide (In:Ga:Zn = 3:2:1)", "defect": "one added H", "series": "Added H atoms in amorphous In–Ga–Zn oxide (In:Ga:Zn = 3:2:1), from site to site", "method": "Plane-wave PAW DFT in our DFT code, at the one k-point (¼, ¼, ¼) and at the film's own fixed lattice. r²SCAN found the structures, with the middle of a smooth cutoff at 330 eV in the searches and then at 540 eV. HSE06, DD-PBE0 and HISS are single points at those structures, at 510 eV. DD-PBE0 has 1/ε∞ = 0.267 of exact exchange, by the film's calculated ε∞, and HISS is a double range-separated hybrid. An even number of electrons was relaxed without spin, and then tested for a lower magnetic state in r²SCAN, but in the hybrids only at saddles with a narrow gap. \"HSE06, relaxed\" is no single point, but has each structure converged again in HSE06. At each charge DFT relaxed starting structures about the site, and for a full shell that stayed there a learned potential proposed more. The lowest form at the site was taken, which needn't be the lowest in the cell. Where hops were searched, it then settled, step by step, into any lower minimum that it reaches with its electrons kept, either over less than 0.2 eV or, if that minimum is no hop away, by a way no higher than its lowest hop. Values are for the settled form unless they say otherwise. H was searched throughout one sphere, of radius 3.5 Å about an O, so its forms lie at different places. At +1 it's a hydroxyl. At −1 it was searched as H⁻ on metal, and separately as a hydroxyl beside two electrons that metals trap within 4.2 Å of the H, and a level takes the lower of those in each method unless it says otherwise. That second search mostly began by drawing two metals together as the O between them made way. It had no learned potential, hops or settling, so how fast its form arises is unknown, and charge 0 wasn't started from it. A hop moves an O or H by over 1.5 Å to another site, or changes what an H is bonded to. It keeps any trapped electrons at every minimum and saddle on its way, and in r²SCAN has a barrier back of at least 0.15 eV. Its barrier is r²SCAN's highest saddle over the start, with no zero-point energy or correction for images. Where it has several, those within 0.1 eV of that one were tested too, and some lower ones, as where its prefactor is large. Its rate adds the waiting time over any of them that lengthens the wait by a quarter or more in some method. An untested one may still be the slowest. A rate is along that one way, and counts no time in any minimum but the start. A hop's end may fall further. A single hop may be undone, so these aren't the activation energies of diffusion. Climbing-image nudged elastic bands (NEBs) ran towards the likeliest neighbouring minima. A saddle was sought at each hump, and any that converged was relaxed down both sides, until saddles, or NEBs with no hump, joined the two ends, or a few rounds had run. The lowest hops found are given, with each sort of end in turn. Rates are from harmonic transition-state theory with quantum modes and no thermal expansion, times Skodje and Truhlar's tunnelling factor for a parabolic barrier. A prefactor is one saddle's rate divided by exp(−barrier/kT), so it includes the zero-point energy, which the barrier leaves out. Every method's rate has r²SCAN's prefactor, in which any other mode within 15 cm⁻¹ of zero counts as 15. The modes are the whole cell's, at the lower cutoff. Structures and charges are r²SCAN's. In, Ga and Zn count as bonded to O within 2.65, 2.35 and 2.5 Å, and to H within 2.45, 2.2 and 2.25. A bond to O is broken or made if it passes that by 0.15 Å on both sides. Coordinates are in Å from the O, the vacant site, the H or the middle of two H.", "film's_making": "The film is modelled by 8 cubic, periodic and stoichiometric cells of 174 atoms, with no surface and no hydrogen of their own. A learned potential cooled each from a melt, at 10 K/ps from 1,900 to 700 K, at no pressure. r²SCAN relaxed the cells to zero pressure, though a cube keeps a shear stress of about 1 GPa, and aged them: it put a vacancy (neutral, and +2) or a proton at each O, or a hydride beside each metal atom, relaxed, undid that and relaxed again, and kept any form that was over 0.04 eV lower with no O–O or metal–metal bond. A wider search can still find lower ones. A sputtered or ALD film isn't made so, and its structure may differ.", "known_errors": "At 34 sites r²SCAN's search was repeated with twice the effort and another seed. Of their 50 lowest barriers, 37 stayed within 0.05 eV. The rest moved by a median of 24%, and three several-fold, mostly as the defect began in another form. At the full cutoff and with opposite finite differences, 12 hops' r²SCAN prefactors moved by 0.08 of a decade (root mean square; 20%), but the harmonic approximation itself wasn't tested. Converged again in cells eight times as large, in r²SCAN at the lower cutoff, 61 barriers moved by 0.10 eV (root mean square; 12% of their mean), and most where the defect rearranges the film widely. Nine more had saddles whose filled level lay over r²SCAN's conduction edge or within 0.3 eV of it, and at least four of those ionised. Even with their electrons kept at the defect, the nine fell by 25% on average (17% in HSE06 at those structures), and two by over 75%. At the same structures, 31 r²SCAN barriers differed in VASP by 0.05 eV (root mean square; 6%). Against the RPA at the same structures, 36 barriers of defects with H were on average 12% lower in r²SCAN, and 7 to 8% in HSE06 and DD-PBE0, while HISS's scattered by 12%. For 24 of bare vacancies, the root mean square difference was 5% in HSE06 and DD-PBE0, 10% in r²SCAN and 14% in HISS. ", "lab_check": "We found no measurement of single hops in a film, or of H⁻'s, so only H⁺'s long-range diffusion was tested. For H⁺ in crystalline In₂O₃, HSE06's diffusivity at 450 °C was 6 times the measured one, within our bar of 30 times, but its activation energy was 44% (0.21 eV) too high, which misses our bar of 25%. In amorphous InGaZnO₄, HSE06's diffusivity (a geometric mean of eight cells) was off from four measured ones by a factor of 12 (from the logarithms' root mean square), within the bar of 30, being about 12 times too low at 100 °C and 19 times too high at 400. Its activation energy was 54% (0.44 eV) over the slope through those four, which misses the bar of 25%, and the other methods' were 46 to 68% over. The search was widened after the first comparison, in which HSE06 had a factor of 14 and 61%. The four are from one study, by way of a later paper's figure, of films rich in H whose ratio we took to be 1:1:1, and don't lie on one line: deuterium's slope up to 200 °C is 0.89 eV, and H's from 300 °C is 1.29. In crystalline ZnO, where we set no bar as measured slopes disagree, HSE06's diffusivity at 300 °C was about 85 times two measured ones, which traps may lower. Models of films' anneals and transistors' drift that were built on like calculations have missed their tests against measurements.", "cell": {"atoms": "In36 Ga24 Zn12 O102", "side_Å": 13.08, "film's_density_g/cm³": 6.15}, "site": "cell 2, site 170, an O that was chosen at random, apart from its cell's others", "charges": [{"charge": "+1", "start": {"hydrogen_is": "a hydroxyl", "hydrogen": [{"nearest_O_Å": 0.976, "next_O_Å": 1.97, "between_those_O_Å": 2.87, "nearest_O's_metals": "Ga at 1.90 Å (4 O), In at 2.21 Å (6 O)", "Bader_charge_e": 0.61}]}, "search": "14 relaxations at neighbouring places, 38 NEBs and 45 saddles", "hops": [{"hop": "the proton moves to another O", "saddles_on_the_way": 4, "at_the_highest": "H turns on its O", "H_moves_Å": [3.94], "film's_change": {"furthest_move": "O by 0.95 Å", "move_over_0.5_Å": "1 O", "bonds_made": "1 In–O and 1 Ga–O"}, "saddle": {"its_unstable_mode_moves_most": "H", "hydrogen": [{"nearest_O_Å": 0.959, "next_O_Å": 2.15, "between_those_O_Å": 2.83, "nearest_O's_metals": "Ga at 1.98 Å (5 O), In at 2.07 Å (5 O)", "Bader_charge_e": 0.57}], "atoms_within_3.5_Å_of_the_moving_H_xyz": "H 0.00 0.00 0.00; O 0.93 -0.15 -0.16; O -1.38 -1.34 0.97; O -0.43 2.17 0.62; In -1.55 0.67 1.66; Ga 0.94 -1.66 -1.45; O -2.39 0.72 -0.60; In 2.33 0.83 1.01; O -0.75 -1.39 -2.17; Ga -1.28 2.19 -1.07; O 0.19 2.01 -2.21; In -2.53 -1.41 -1.06; O 0.85 -2.96 -0.11; Ga -0.29 -2.77 1.34; O -0.18 0.33 3.32; O 2.46 -0.86 -2.16", "imaginary_wavenumber_cm⁻¹": 422}, "end": {"hydrogen_is": "a hydroxyl", "hydrogen": [{"nearest_O_Å": 0.976, "next_O_Å": 2.03, "between_those_O_Å": 2.99, "nearest_O's_metals": "Ga at 2.13 Å (5 O), In at 2.13 Å (5 O), In at 2.49 Å (6 O)", "Bader_charge_e": 0.58}]}, "end_over_the_start_eV": {"r²SCAN": 0.43, "HSE06": 0.48, "DD-PBE0": 0.48, "HISS": 0.57, "HSE06, relaxed": 0.47}, "barrier_eV": {"r²SCAN": 0.8, "HSE06": 0.86, "DD-PBE0": 0.87, "HISS": 0.96, "HSE06, relaxed": 0.84}, "barrier's_range_across_methods": {"eV": 0.16, "percent_of_their_mean": 19}, "zero-point_change_eV": -0.04, "other_saddles_that_slow_it": [{"over_r²SCAN's_highest_eV": {"r²SCAN": -0.04, "HSE06": -0.08, "DD-PBE0": -0.08, "HISS": -0.13}, "imaginary_wavenumber_cm⁻¹": 175, "zero-point_change_eV": -0.01, "prefactor_THz": {"100 °C": 3.1, "250 °C": 3.0, "400 °C": 3.0}}, {"over_r²SCAN's_highest_eV": {"r²SCAN": -0.05, "HSE06": 0.02, "DD-PBE0": 0.03, "HISS": 0.14}, "imaginary_wavenumber_cm⁻¹": 42, "zero-point_change_eV": -0.04, "prefactor_THz": {"100 °C": 9.3, "250 °C": 8.0, "400 °C": 7.5}}, {"over_r²SCAN's_highest_eV": {"r²SCAN": -0.08, "HSE06": -0.02, "DD-PBE0": 0.0, "HISS": 0.1}, "imaginary_wavenumber_cm⁻¹": 48, "zero-point_change_eV": -0.07, "prefactor_THz": {"100 °C": 15.0, "250 °C": 9.6, "400 °C": 7.6}}], "rates": {"100 °C": {"prefactor_THz": 89.0, "log10_of_the_rate_per_second": {"r²SCAN": 2.1, "HSE06": 0.9, "DD-PBE0": 0.7, "HISS": -2.0, "HSE06, relaxed": 1.2}, "range_in_decades": 4.1, "H's_rate_over_D's": 1.1}, "250 °C": {"prefactor_THz": 77.0, "log10_of_the_rate_per_second": {"r²SCAN": 5.0, "HSE06": 4.2, "DD-PBE0": 4.0, "HISS": 2.1, "HSE06, relaxed": 4.4}, "range_in_decades": 2.9, "H's_rate_over_D's": 1.1}, "400 °C": {"prefactor_THz": 74.0, "log10_of_the_rate_per_second": {"r²SCAN": 6.6, "HSE06": 6.0, "DD-PBE0": 5.9, "HISS": 4.4, "HSE06, relaxed": 6.1}, "range_in_decades": 2.2, "H's_rate_over_D's": 1.1}}, "notes": ["Its rates, and H's over D's (in r²SCAN), count the other saddles given too, while the barrier and the prefactor beside them are those of r²SCAN's highest alone. A height over it is from single points at both saddles, as the search left them, with spin tested only at a narrow gap. Relaxed HSE06 takes HSE06's."]}, {"hop": "the proton moves to another O", "saddles_on_the_way": 1, "H_moves_Å": [3.35], "film's_change": {"furthest_move": "O by 1.00 Å", "move_over_0.5_Å": "1 O and 1 Ga", "bonds_broken": "1 Ga–O", "bonds_made": "1 In–O and 1 Ga–O"}, "saddle": {"its_unstable_mode_moves_most": "H", "hydrogen": [{"nearest_O_Å": 1.112, "next_O_Å": 1.39, "between_those_O_Å": 2.42, "nearest_O's_metals": "Ga at 1.93 Å (4 O), In at 2.11 Å (5 O), In at 2.33 Å (6 O)", "Bader_charge_e": 0.61}], "atoms_within_3.5_Å_of_the_moving_H_xyz": "H 0.00 0.00 0.00; O 0.88 -0.02 0.68; O -1.26 0.46 -0.35; In -0.93 1.10 1.63; Ga 2.46 -0.11 -0.43; Ga -1.24 0.88 -2.12; O 1.84 -1.48 -1.38; In 0.81 -1.61 2.07; O -1.12 -0.82 2.53; O 0.18 2.13 -2.10; O 0.15 2.87 1.12; Ga 0.03 3.26 -0.65; O -0.80 -0.38 -3.35", "imaginary_wavenumber_cm⁻¹": 346}, "end": {"hydrogen_is": "a hydroxyl", "hydrogen": [{"nearest_O_Å": 0.991, "next_O_Å": 1.69, "between_those_O_Å": 2.54, "nearest_O's_metals": "In at 2.10 Å (5 O), In at 2.16 Å (6 O)", "Bader_charge_e": 0.62}]}, "end_over_the_start_eV": {"r²SCAN": 0.12, "HSE06": 0.07, "DD-PBE0": 0.07, "HISS": 0.06, "HSE06, relaxed": 0.08}, "barrier_eV": {"r²SCAN": 0.95, "HSE06": 1.0, "DD-PBE0": 1.02, "HISS": 1.15, "HSE06, relaxed": 0.99}, "barrier's_range_across_methods": {"eV": 0.2, "percent_of_their_mean": 19}, "zero-point_change_eV": -0.11, "rates": {"100 °C": {"prefactor_THz": 180.0, "log10_of_the_rate_per_second": {"r²SCAN": 1.4, "HSE06": 0.8, "DD-PBE0": 0.5, "HISS": -1.3, "HSE06, relaxed": 0.8}, "range_in_decades": 2.7, "H's_rate_over_D's": 2.5}, "250 °C": {"prefactor_THz": 75.0, "log10_of_the_rate_per_second": {"r²SCAN": 4.7, "HSE06": 4.2, "DD-PBE0": 4.1, "HISS": 2.8, "HSE06, relaxed": 4.3}, "range_in_decades": 1.9, "H's_rate_over_D's": 2.0}, "400 °C": {"prefactor_THz": 47.0, "log10_of_the_rate_per_second": {"r²SCAN": 6.5, "HSE06": 6.2, "DD-PBE0": 6.0, "HISS": 5.1, "HSE06, relaxed": 6.2}, "range_in_decades": 1.5, "H's_rate_over_D's": 1.7}}}, {"hop": "the proton moves to another O", "saddles_on_the_way": 5, "at_the_highest": "H turns on its O", "H_moves_Å": [4.98], "film's_change": {"furthest_move": "O by 0.98 Å", "move_over_0.5_Å": "2 O", "bonds_broken": "1 In–O", "bonds_made": "1 In–O"}, "saddle": {"its_unstable_mode_moves_most": "H", "hydrogen": [{"nearest_O_Å": 0.96, "next_O_Å": 2.1, "between_those_O_Å": 2.75, "nearest_O's_metals": "Ga at 1.87 Å (4 O), In at 2.52 Å (6 O)", "Bader_charge_e": 0.52}], "atoms_within_3.5_Å_of_the_moving_H_xyz": "H 0.00 0.00 0.00; O -0.46 -0.74 -0.41; O 1.52 1.10 -0.93; In -0.23 2.18 0.08; Ga 0.90 -2.00 -0.14; O 0.88 1.46 1.85; O -2.22 1.51 0.47; O 1.93 -1.61 1.37; Ga 1.71 -0.07 -2.38; O -1.21 1.81 -2.05; Ga 2.21 0.09 2.09; In -1.57 -0.29 -2.63; Zn -2.78 -0.21 1.30; O 1.95 -1.77 -1.64; O -1.67 -0.81 2.80"}, "end": {"hydrogen_is": "a hydroxyl", "hydrogen": [{"nearest_O_Å": 0.987, "next_O_Å": 1.82, "between_those_O_Å": 2.8, "nearest_O's_metals": "Ga at 1.86 Å (4 O), In at 2.22 Å (6 O)", "Bader_charge_e": 0.61}]}, "end_over_the_start_eV": {"r²SCAN": 0.03, "HSE06": 0.02, "DD-PBE0": 0.01, "HISS": -0.05, "HSE06, relaxed": 0.03}, "barrier_eV": {"r²SCAN": 1.03, "HSE06": 1.11, "DD-PBE0": 1.11, "HISS": 1.19, "HSE06, relaxed": 1.07}, "barrier's_range_across_methods": {"eV": 0.16, "percent_of_their_mean": 15}, "notes": ["It has no rates, as the start or the saddle has another imaginary mode, or the saddle none."]}]}, {"charge": "−1", "start": {"hydrogen_is": "H on metal", "hydrogen": [{"nearest_O_Å": 2.43, "its_metals": "Ga at 1.56 Å (4 O)", "Bader_charge_e": -0.43}]}, "search": "22 relaxations at neighbouring places, 12 NEBs and 23 saddles", "ionising": "It can give electrons to the conduction band, as it becomes a hydroxyl. In r²SCAN the lowest such way found has its top 1.06 eV over the start. That is only an upper bound, and has no rate, since the band lies well over its true edge at this k-point.", "hops": [{"hop": "H moves among the metals", "saddles_on_the_way": 1, "H_moves_Å": [2.6], "film's_change": {"furthest_move": "O by 1.39 Å", "move_over_0.5_Å": "1 O and 1 Ga", "bonds_broken": "3 In–O and 1 Zn–O", "bonds_made": "1 In–O, 1 Ga–O and 1 Zn–O"}, "saddle": {"its_unstable_mode_moves_most": "H", "hydrogen": [{"nearest_O_Å": 2.125, "its_metals": "Ga at 1.60 Å (4 O), In at 2.17 Å (5 O)", "Bader_charge_e": -0.42}], "atoms_within_3.5_Å_of_the_moving_H_xyz": "H 0.00 0.00 0.00; Ga 1.47 0.14 0.63; O -0.81 1.56 -1.20; In -2.12 0.09 -0.43; O 1.57 -1.35 -0.83; O -1.79 -0.44 1.63; O 0.67 1.74 1.70; O 1.20 -1.16 1.97; Ga -0.14 2.82 0.10; In 0.41 -1.13 -2.62; In -0.55 -2.21 1.76; O -1.72 -1.07 -2.15; O 1.68 2.78 -0.49; In -1.08 1.31 2.82; O -1.97 2.40 1.09; O 3.32 0.40 0.87", "imaginary_wavenumber_cm⁻¹": 73}, "end": {"hydrogen_is": "H on metal", "hydrogen": [{"nearest_O_Å": 2.372, "its_metals": "In at 1.96 Å (4 O), In at 1.98 Å (5 O)", "Bader_charge_e": -0.49}]}, "end_over_the_start_eV": {"r²SCAN": 0.52, "HSE06": 0.42, "DD-PBE0": 0.42, "HISS": 0.41, "HSE06, relaxed": 0.42}, "barrier_eV": {"r²SCAN": 1.02, "HSE06": 0.82, "DD-PBE0": 0.81, "HISS": 0.68, "HSE06, relaxed": 0.83}, "barrier's_range_across_methods": {"eV": 0.35, "percent_of_their_mean": 42}, "zero-point_change_eV": 0.04, "rates": {"100 °C": {"prefactor_THz": 0.2, "log10_of_the_rate_per_second": {"r²SCAN": -2.5, "HSE06": 0.2, "DD-PBE0": 0.3, "HISS": 2.2, "HSE06, relaxed": 0.0}, "range_in_decades": 4.7, "H's_rate_over_D's": 1.0}, "250 °C": {"prefactor_THz": 0.26, "log10_of_the_rate_per_second": {"r²SCAN": 1.6, "HSE06": 3.5, "DD-PBE0": 3.6, "HISS": 4.9, "HSE06, relaxed": 3.4}, "range_in_decades": 3.3, "H's_rate_over_D's": 1.0}, "400 °C": {"prefactor_THz": 0.29, "log10_of_the_rate_per_second": {"r²SCAN": 3.8, "HSE06": 5.3, "DD-PBE0": 5.4, "HISS": 6.4, "HSE06, relaxed": 5.2}, "range_in_decades": 2.6, "H's_rate_over_D's": 1.0}}}, {"hop": "H moves among the metals", "saddles_on_the_way": 2, "H_moves_Å": [4.22], "film's_change": {"furthest_move": "O by 1.10 Å", "move_over_0.5_Å": "2 O, 2 Ga and 2 In", "bonds_broken": "4 In–O, 2 Ga–O and 1 Zn–O", "bonds_made": "1 In–O, 2 Ga–O and 1 Zn–O"}, "saddle": {"its_unstable_mode_moves_most": "H", "hydrogen": [{"nearest_O_Å": 2.294, "its_metals": "In at 1.84 Å (4 O), In at 1.92 Å (4 O)", "Bader_charge_e": -0.4}], "atoms_within_3.5_Å_of_the_moving_H_xyz": "H 0.00 0.00 0.00; In 1.10 -1.43 0.34; In -0.60 1.57 0.93; O 1.47 1.36 1.12; O -2.30 0.37 0.16; O -0.71 -2.34 -0.14; O 2.62 -0.33 -0.64; O -0.99 -0.19 -2.71; Ga -2.51 -0.05 -1.65; Ga 2.69 1.55 -0.53; In -2.51 -1.78 0.86", "imaginary_wavenumber_cm⁻¹": 106}, "end": {"hydrogen_is": "H on metal", "hydrogen": [{"nearest_O_Å": 2.519, "its_metals": "In at 1.73 Å (4 O)", "Bader_charge_e": -0.33}]}, "end_over_the_start_eV": {"r²SCAN": 0.69, "HSE06": 0.46, "DD-PBE0": 0.44, "HISS": 0.26, "HSE06, relaxed": 0.45}, "barrier_eV": {"r²SCAN": 1.44, "HSE06": 1.23, "DD-PBE0": 1.22, "HISS": 1.11, "HSE06, relaxed": 1.22}, "barrier's_range_across_methods": {"eV": 0.33, "percent_of_their_mean": 26}, "zero-point_change_eV": 0.03, "rates": {"100 °C": {"prefactor_THz": 3.5, "log10_of_the_rate_per_second": {"r²SCAN": -7.0, "HSE06": -4.1, "DD-PBE0": -4.0, "HISS": -2.5, "HSE06, relaxed": -3.9}, "range_in_decades": 4.5, "H's_rate_over_D's": 1.2}, "250 °C": {"prefactor_THz": 4.2, "log10_of_the_rate_per_second": {"r²SCAN": -1.3, "HSE06": 0.8, "DD-PBE0": 0.8, "HISS": 1.9, "HSE06, relaxed": 0.9}, "range_in_decades": 3.2, "H's_rate_over_D's": 1.1}, "400 °C": {"prefactor_THz": 4.5, "log10_of_the_rate_per_second": {"r²SCAN": 1.8, "HSE06": 3.4, "DD-PBE0": 3.5, "HISS": 4.3, "HSE06, relaxed": 3.5}, "range_in_decades": 2.5, "H's_rate_over_D's": 1.1}}}]}], "note_on_the_runs": "A run of rough relaxations has up to four, with the time of all and the steps of the longest.", "run_times": ["rough r²SCAN relaxations of a search, in our DFT code, 10 runs (175 atoms): 139 to 596 s each on 8 vCPUs (AMD EPYC).", "rough r²SCAN bands, with their saddles and descents, in our DFT code, 50 runs (175 atoms): 93 to 3,711 s each on 8 vCPUs (AMD EPYC, Intel Xeon).", "r²SCAN saddle search and single point, in our DFT code, 6 runs (175 atoms): 211 to 341 s each on 8 vCPUs (AMD EPYC, Intel Xeon).", "single points in HSE06, DD-PBE0, HISS, with the search for lower states, in our DFT code, 4 runs (175 atoms): 760 to 1,307 s each on 16 vCPUs (AMD EPYC, Intel Xeon).", "HSE06 saddle search and single point, in our DFT code, 3 runs (175 atoms): 990 to 2,985 s each on 16 vCPUs (AMD EPYC, Intel Xeon).", "r²SCAN relaxation and single point, in our DFT code, 5 runs (175 atoms): 155 to 251 s each on 8 vCPUs (AMD EPYC, Intel Xeon).", "single points in HSE06, DD-PBE0, HISS, with the search for lower states, in our DFT code, 2 runs (175 atoms): 38 to 40 s each on one H200.", "HSE06 relaxation and single point, in our DFT code, 2 runs (175 atoms): 22 to 26 s each on one H200.", "the whole cell's rough r²SCAN force constants, by finite differences, in our DFT code, 4 runs (175 atoms): 183 to 192 s each on one H200.", "HSE06 relaxation and single point, in our DFT code (175 atoms): 647 s on 16 vCPUs (Intel Xeon).", "single points in HSE06, DD-PBE0, HISS, with the search for lower states, in our DFT code, 4 runs (175 atoms): 44 to 58 s each on one H100.", "HSE06 saddle search and single point, in our DFT code, 2 runs (175 atoms): 44 to 45 s each on one H100.", "HSE06 relaxation and single point, in our DFT code, 2 runs (175 atoms): 26 to 27 s each on one H100.", "the whole cell's rough r²SCAN force constants, by finite differences, in our DFT code, 7 runs (175 atoms): 220 to 277 s each on one H100.", "single points in r²SCAN, HSE06, DD-PBE0, HISS, with the search for lower states, in our DFT code, 6 runs (175 atoms): 44 to 63 s each on one H100."]}